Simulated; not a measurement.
{"formula": "Sr2Ir3Zn9", "space_group": "C2/c", "property": "Bader charges", "method": {"name": "r²SCAN, with Bader's analysis of the density", "program": "our DFT code", "known_error": "In our tests on over 100 crystals, our DFT code's and VASP's mean charges of an element differed by 0.01 e in the median, and by about 0.3 e at most, in perchlorates, where our DFT code's match a calculation with all the electrons."}, "notes": ["Sites are numbered by element in the order of the structure's list, and are given only where an element's atoms differ by 0.05 e or more.", "A Bader charge is not an oxidation state: in a salt it's usually smaller, and in an alloy it also counts how the atoms share the space.", "Our own script averages the atoms' charges, and gives any maximum of the density on a bond between two like atoms of a non-metal or metalloid to those atoms.", "Electrons between the atoms, as in an electride, count as an atom's unless the density has a maximum there.", "The values leave out spin–orbit coupling."], "structure": {"cell": {"a": 13.426, "b": 7.628, "c": 10.823, "beta": 116.94}, "sites": [["Sr", "8f", 0.174, 0.0887, 0.2454], ["Ir", "4c", 0.25, 0.25, 0], ["Ir", "8f", 0.0854, 0.2395, 0.5013], ["Zn", "4e", 0, 0.3581, 0.25], ["Zn", "8f", 0.0618, 0.0874, 0.9333], ["Zn", "8f", 0.084, 0.4179, 0.0067], ["Zn", "8f", 0.1024, 0.3023, 0.7474], ["Zn", "8f", 0.2255, 0.4185, 0.4448]], "relaxed_in": "r²SCAN", "starting_structure": "a calculated one from the Alexandria database"}, "values": {"mean_charges_e": {"Sr": 1.37, "Ir": -1.36, "Zn": 0.15}, "charges_of_unlike_sites_e": {"Zn1": 0.09, "Zn2": 0.16, "Zn3": 0.25, "Zn4": 0.06, "Zn5": 0.14}, "mean_basin_volumes_Å3": {"Sr": 17.6, "Ir": 24.4, "Zn": 15.4}}, "ground_state": {"method": "r²SCAN", "program": "our DFT code", "energy_above_hull_meV_per_atom": 43, "magnetic_order": "none"}, "run_times": {"this_property": ["Our DFT code, r²SCAN single point with Bader charges (28 atoms, 200 k-points): 93 s on 16 vCPUs (Intel Xeon)."]}}